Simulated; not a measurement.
{"formula": "Mg2Co5ZnB2", "space_group": "P4/mbm", "property": "orbital make-up of the electronic states", "method": {"name": "r²SCAN, with Löwdin's projections of the states", "program": "our DFT code", "known_error": "In our tests on 61 crystals, our DFT code and VASP agreed within 0.05 eV on a centre and 1 point on a share nine times in ten, but another choice of orbitals often changes a share by 10 to 60% of itself, and typically moves a centre by 0.1 eV, or by 0.3 for an early metal's d and 0.7 for a metal's p."}, "notes": ["Our DFT code projects the states on free atoms' orbitals, made orthogonal by Löwdin's method, and our own script averages over energy, so counts and shares are approximate.", "A shell's centre is the mean energy of the middle 80% of its filled states, over all its element's atoms, and its marks are the means around their 10% and 90% points. Its count includes its share of the bonds, so a formally empty shell has one too.", "In our tests against measurement (in arXiv:1505.05245 and arXiv:2007.11150), r²SCAN put the d states of Zn and Cd 1.6 to 3.2 eV too high.", "Energies are from the Fermi level, and states are counted down to −12 eV, or −17 for Zn 3d and B 2p. A shell may have gaps between its marks, so its centre is a mean and needn't be a level. Weight in a distant band can pull a mark far out, and the centre too.", "Densities of states are of both spins, and are converged to about 5%, except beside narrow peaks and in dips. Those at the Fermi level are averaged over about 0.1 eV, so beside a steep edge they take in its tail.", "The rest of the states lies in shells that aren't named, such as most elements' outer s, or in no orbital, as between the atoms. Most metals' empty p shells aren't projected on, so their neighbours' counts and shares take in part of that weight.", "The remaining notes are on the crystal's structure and ground state.", "r²SCAN puts the magnetic metals Cr, Fe and Co too low in energy beside many of their compounds, so one that has been made can seem unstable, most of all where that element is among its competing phases.", "r²SCAN can give a metal moments that are too large, or that the real one lacks, and can choose the wrong order."], "caution": "The crystal's structure or ground state is in some doubt; see the notes after the results.", "structure": {"cell": {"a": 8.774, "c": 2.799}, "sites": [["Mg", "4g", 0.1764, 0.6764, 0], ["Co", "2c", 0, 0.5, 0.5], ["Co", "8j", 0.0684, 0.2221, 0.5], ["Zn", "2a", 0, 0, 0], ["B", "4g", 0.3782, 0.8782, 0]], "relaxed_in": "r²SCAN", "starting_structure": "a calculated one from the Alexandria database"}, "values": {"filled_shells": {"Co 3d": {"electrons_per_atom": 8.0, "centre_eV": -1.96, "lower_mark_eV": -4.2, "upper_mark_eV": -0.6}, "Zn 3d": {"electrons_per_atom": 9.9, "centre_eV": -7.2, "lower_mark_eV": -7.5, "upper_mark_eV": -6.7}, "B 2p": {"electrons_per_atom": 2.9, "centre_eV": -4.28, "lower_mark_eV": -6.8, "upper_mark_eV": -1.7}}, "states_at_the_fermi_level_per_eV_per_atom": 0.39, "mean_states_per_eV_per_atom_in_ranges_from_the_fermi_level": {"−1.5 to 0 eV": 1.24, "−0.3 to 0 eV": 0.43, "0 to 0.3 eV": 0.43, "0 to 1.5 eV": 0.48}, "shares_at_the_fermi_level_percent": {"Co 3d": 78, "B 2p": 7, "the rest": 15}, "states_at_the_fermi_level_per_eV_per_atom_of_its_element": {"Co 3d": 0.6, "Zn 3d": 0.015, "B 2p": 0.13}}, "ground_state": {"method": "r²SCAN", "program": "our DFT code", "energy_above_hull_meV_per_atom": 52, "magnetic_order": "ferrimagnetic", "kind_of_order_is_decided_in_this_method": false}, "notes_on_the_results": {"notes": ["Within 1.5 eV of the Fermi level the density of states, per eV and atom and averaged over about 0.1 eV, is highest (1.78) at −0.75 eV. It stays above half of that from −1.68 to −0.38 eV, which reaches beyond those 1.5 eV. Within 1.5 eV of the Fermi level it is lowest (0.36) at −0.05 eV.", "The remaining notes are on the crystal's structure and ground state.", "The magnetic order is undecided, since the lowest states are too close to rank with confidence.", "In its magnetic order, a distortion strains the crystal by up to 1.7% and shifts atoms by up to 0.10 Å, which is averaged out in the structure that is given."]}, "run_times": {"this_property": ["Our DFT code, r²SCAN single point with density of states (20 atoms, 208 k-points, 1,472-point k-mesh for the density of states, spin-polarised): 2.8 min on 16 vCPUs (AMD EPYC)."]}}